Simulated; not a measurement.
{"material": "amorphous Er₀.₇Zn₀.₃O₁.₃₅ on Si", "family": "amorphous insulators on silicon, germanium and other cubic channels", "design": {"channel": "Si", "host": "Er", "guest": "Zn", "share": 0.3, "nitrogen": 0}, "what": "one cell of amorphous Er₀.₇Zn₀.₃O₁.₃₅", "formula": "Er32Zn14O62", "method": "Quenched from the melt with the learned potential PET-MAD, which also gave the vibrations, and relaxed with its cell in r²SCAN (our DFT code). The gap with vibrations is from one snapshot, so its difference from the gap at rest is noisy. A gap is at Γ. It passes over one filled level for every 20 anions, and up to as many empty ones that are spread over fewer than ten atoms. The optical permittivity is from r²SCAN in VASP.", "check_against_measurements": {"summary": "This method failed its check, against internal photoemission from one group on 12 channels and photoemission from seven groups on silicon. Between channels, a change in the insulator's conduction edge over the channel's valence edge was 0.68 eV off (root mean square), where 0.5 was allowed and predicting no change gives 0.70. A change of insulator was 0.69 eV off for electrons, against 0.64, and 0.87 for holes, against 0.92. Without silica, both were about twice as far off as predicting no change. Against internal photoemission, the conduction edges of insulators other than silica lay 0.5 eV too low on silicon, on average, and 0.5 eV too high on germanium. Barriers for holes were 0.7 eV too high on average, and Al₂O₃'s and HfO₂'s on silicon 0.9 to 2.3 eV too high. Nine of the alloy channels weren't compared, SiGe among them. The channel's gap, which the barrier for electrons subtracts, is unchecked, as are the density, the permittivity and the bonds.", "properties": {}}, "known_limit": "Where our DFT code holds a lanthanide's 4f shell in the core, it uses pslibrary's PAW files with an added f projector. That projector was set by agreement with VASP, so a repeat in VASP isn't wholly independent.", "caveats": ["The learned potential treated Er as Y. DFT has Er with its 4f shell in the core, so the edges leave out any 4f levels.", "By our own rule, a cell is partly crystallised if its cations' strongest Bragg peak is over half a perfect crystal's. Glassy ones have 0.15 to 0.4 of it, and some lie between.", "The hybrid's gaps of these glasses can miss those of real films by about 2 eV either way. Silica's is 9.9 eV against a measured 8.9 (Afanas'ev and Stesmans, 2000)."], "quench_ps": 14.4, "partly_crystallised": false, "density_g_cm3": 8.22, "optical_permittivity_zz": 3.884, "gap_ev": {"r2scan": 3.011, "hse06": 4.117, "dielectric_dependent_pbe0": 4.922, "dielectric_dependent_pbe0_with_vibrations": 4.457}, "cations": {"Er": {"anions_around": 6.344, "median_bond_angstrom": 2.265}, "Zn": {"anions_around": 3.857, "median_bond_angstrom": 1.976}}, "largest_force_left_ev_angstrom": 0.024, "structure_from_learned_potential": {"lattice_angstrom": [[11.489, 0.0, 0.0], [0.0, 11.489, 0.0], [0.0, 0.0, 11.489]], "sites_fractional": [["O", 0.8027, 0.1807, 0.4469], ["O", 0.1792, 0.6998, 0.5307], ["O", 0.924, 0.509, 0.6021], ["Zn", 0.0797, 0.3967, 0.6752], ["O", 0.9515, 0.6646, 0.0396], ["O", 0.5245, 0.3602, 0.0632], ["Zn", 0.8247, 0.7164, 0.3656], ["Zn", 0.0973, 0.1397, 0.7389], ["Er", 0.5072, 0.7105, 0.1567], ["O", 0.6862, 0.4344, 0.4602], ["Er", 0.8136, 0.0553, 0.5956], ["O", 0.4175, 0.2491, 0.6326], ["O", 0.4305, 0.9444, 0.6659], ["Er", 0.1019, 0.366, 0.9415], ["Er", 0.9199, 0.9136, 0.8332], ["O", 0.6473, 0.8304, 0.6874], ["Er", 0.0164, 0.7845, 0.1747], ["Zn", 0.3638, 0.5712, 0.8857], ["O", 0.1761, 0.7074, 0.044], ["O", 0.2686, 0.6831, 0.7945], ["Er", 0.5815, 0.5629, 0.5552], ["Er", 0.1254, 0.2974, 0.2582], ["Er", 0.341, 0.0693, 0.5587], ["Zn", 0.8822, 0.242, 0.1486], ["O", 0.422, 0.4651, 0.484], ["O", 0.1809, 0.2856, 0.7807], ["Er", 0.3113, 0.5951, 0.6229], ["O", 0.4042, 0.1295, 0.1581], ["O", 0.9068, 0.3745, 0.94], ["O", 0.7129, 0.0715, 0.2402], ["Er", 0.2853, 0.7464, 0.3793], ["O", 0.6846, 0.7088, 0.4672], ["O", 0.9512, 0.7359, 0.4825], ["O", 0.0608, 0.4354, 0.1357], ["Zn", 0.691, 0.8956, 0.3028], ["O", 0.8023, 0.159, 0.0316], ["Er", 0.4339, 0.0015, 0.0212], ["O", 0.4631, 0.0143, 0.4141], ["O", 0.4696, 0.8628, 0.885], ["Er", 0.617, 0.1351, 0.4071], ["O", 0.4319, 0.7095, 0.5087], ["O", 0.1891, 0.4546, 0.5629], ["O", 0.6052, 0.5519, 0.2147], ["Er", 0.6282, 0.2166, 0.1282], ["Er", 0.0442, 0.5704, 0.4536], ["Er", 0.2899, 0.8829, 0.7929], ["Er", 0.5496, 0.8625, 0.5289], ["O", 0.2465, 0.9614, 0.9655], ["O", 0.6183, 0.1035, 0.613], ["O", 0.7031, 0.5948, 0.7021], ["Er", 0.0874, 0.6774, 0.8698], ["O", 0.7721, 0.3572, 0.1797], ["Er", 0.5893, 0.6964, 0.8296], ["Er", 0.3533, 0.2844, 0.0521], ["O", 0.7153, 0.9549, 0.4528], ["O", 0.9999, 0.1505, 0.213], ["Zn", 0.3373, 0.2345, 0.7789], ["Zn", 0.0662, 0.2006, 0.4946], ["O", 0.7816, 0.0488, 0.7855], ["O", 0.1973, 0.0259, 0.6723], ["O", 0.4909, 0.6266, 0.9878], ["O", 0.5561, 0.272, 0.2995], ["Er", 0.8824, 0.5002, 0.1042], ["Er", 0.8428, 0.2113, 0.8564], ["O", 0.469, 0.5713, 0.7348], ["O", 0.7304, 0.8441, 0.9141], ["O", 0.1672, 0.228, 0.0647], ["O", 0.1445, 0.9366, 0.1958], ["O", 0.0, 0.0421, 0.4849], ["Zn", 0.8163, 0.7131, 0.9592], ["O", 0.4006, 0.1609, 0.9059], ["Er", 0.7533, 0.964, 0.0649], ["Zn", 0.3108, 0.3407, 0.5154], ["O", 0.9793, 0.2412, 0.6467], ["O", 0.3821, 0.8682, 0.1896], ["Zn", 0.5904, 0.2607, 0.6667], ["O", 0.9035, 0.8999, 0.6458], ["O", 0.2713, 0.4602, 0.976], ["O", 0.0121, 0.3496, 0.4081], ["Zn", 0.603, 0.4999, 0.0403], ["Er", 0.0887, 0.0541, 0.0443], ["O", 0.8996, 0.6999, 0.8024], ["O", 0.233, 0.202, 0.4298], ["Er", 0.8453, 0.3509, 0.5258], ["O", 0.0042, 0.1026, 0.873], ["Er", 0.0815, 0.8782, 0.5663], ["O", 0.9471, 0.918, 0.0319], ["O", 0.2423, 0.9249, 0.4427], ["O", 0.6388, 0.841, 0.1628], ["O", 0.3705, 0.6191, 0.253], ["O", 0.6067, 0.0579, 0.9856], ["Er", 0.2208, 0.5541, 0.1508], ["Er", 0.5953, 0.9841, 0.7913], ["Er", 0.8936, 0.0451, 0.3316], ["Er", 0.8482, 0.5034, 0.7902], ["O", 0.2951, 0.3826, 0.2246], ["Er", 0.3105, 0.0226, 0.2882], ["O", 0.7358, 0.5613, 0.9571], ["Zn", 0.7298, 0.4758, 0.3054], ["O", 0.1284, 0.6603, 0.2906], ["O", 0.8728, 0.5743, 0.289], ["O", 0.7402, 0.3219, 0.7143], ["Zn", 0.2498, 0.8432, 0.0885], ["Er", 0.8152, 0.7314, 0.6206], ["O", 0.0953, 0.844, 0.7759], ["Er", 0.4646, 0.4376, 0.2984], ["O", 0.8669, 0.8609, 0.2689], ["O", 0.0537, 0.5016, 0.8098]]}, "structure_after_r2scan": {"lattice_angstrom": [[11.422, 0.067, 0.059], [0.067, 11.382, -0.061], [0.059, -0.061, 11.282]], "sites_fractional": [["O", 0.8021, 0.1795, 0.4405], ["O", 0.1797, 0.7005, 0.5299], ["O", 0.9379, 0.4927, 0.6116], ["Zn", 0.0856, 0.4188, 0.6791], ["O", 0.9525, 0.6654, 0.0481], ["O", 0.523, 0.3616, 0.0704], ["Zn", 0.8273, 0.7119, 0.3682], ["Zn", 0.0872, 0.1373, 0.7333], ["Er", 0.5109, 0.7099, 0.1583], ["O", 0.6922, 0.4308, 0.4737], ["Er", 0.8163, 0.0569, 0.5932], ["O", 0.4114, 0.2493, 0.6293], ["O", 0.4291, 0.9501, 0.6639], ["Er", 0.1047, 0.3658, 0.945], ["Er", 0.9185, 0.9149, 0.8349], ["O", 0.6423, 0.8361, 0.6866], ["Er", 0.0204, 0.7902, 0.1752], ["Zn", 0.3678, 0.5719, 0.8839], ["O", 0.1759, 0.708, 0.0447], ["O", 0.2669, 0.6825, 0.7923], ["Er", 0.5859, 0.5653, 0.5568], ["Er", 0.1252, 0.2953, 0.2552], ["Er", 0.3367, 0.0703, 0.5561], ["Zn", 0.891, 0.2514, 0.1115], ["O", 0.427, 0.4678, 0.482], ["O", 0.1665, 0.288, 0.7707], ["Er", 0.3164, 0.5983, 0.6169], ["O", 0.4048, 0.1325, 0.1584], ["O", 0.9134, 0.3589, 0.9571], ["O", 0.7078, 0.0663, 0.2388], ["Er", 0.2839, 0.7476, 0.3787], ["O", 0.684, 0.7093, 0.4714], ["O", 0.9497, 0.7272, 0.4928], ["O", 0.0647, 0.4371, 0.1388], ["Zn", 0.6969, 0.8916, 0.3041], ["O", 0.7914, 0.1543, 0.0228], ["Er", 0.4283, 0.0045, 0.0177], ["O", 0.4629, 0.016, 0.4136], ["O", 0.4672, 0.8643, 0.8799], ["Er", 0.6167, 0.1345, 0.4096], ["O", 0.4307, 0.7128, 0.5054], ["O", 0.1949, 0.4598, 0.5582], ["O", 0.606, 0.5523, 0.222], ["Er", 0.6305, 0.2167, 0.1305], ["Er", 0.0454, 0.5692, 0.4532], ["Er", 0.2878, 0.8825, 0.7883], ["Er", 0.5464, 0.8646, 0.5266], ["O", 0.2454, 0.962, 0.9604], ["O", 0.6205, 0.1136, 0.6153], ["O", 0.7064, 0.6, 0.706], ["Er", 0.0866, 0.6816, 0.8727], ["O", 0.7711, 0.3559, 0.1758], ["Er", 0.5867, 0.7082, 0.8306], ["Er", 0.3551, 0.2854, 0.0534], ["O", 0.7102, 0.955, 0.4571], ["O", 0.9968, 0.156, 0.2017], ["Zn", 0.3262, 0.2373, 0.777], ["Zn", 0.0649, 0.1896, 0.4898], ["O", 0.7776, 0.0464, 0.7862], ["O", 0.1934, 0.0238, 0.6684], ["O", 0.497, 0.6278, 0.9879], ["O", 0.5598, 0.2757, 0.3045], ["Er", 0.886, 0.5024, 0.1148], ["Er", 0.8436, 0.2094, 0.8473], ["O", 0.4729, 0.5777, 0.7309], ["O", 0.7278, 0.8403, 0.9122], ["O", 0.1712, 0.2263, 0.0626], ["O", 0.148, 0.9398, 0.1946], ["O", 0.999, 0.034, 0.4733], ["Zn", 0.8163, 0.7119, 0.9657], ["O", 0.3984, 0.1642, 0.9017], ["Er", 0.7469, 0.964, 0.0603], ["Zn", 0.3136, 0.3409, 0.5093], ["O", 0.9485, 0.2095, 0.6497], ["O", 0.3887, 0.8719, 0.1838], ["Zn", 0.5888, 0.2711, 0.6684], ["O", 0.9046, 0.9025, 0.6462], ["O", 0.2745, 0.4582, 0.9747], ["O", 0.0151, 0.3401, 0.4135], ["Zn", 0.6093, 0.497, 0.0437], ["Er", 0.0888, 0.054, 0.0429], ["O", 0.9004, 0.702, 0.8038], ["O", 0.2346, 0.1966, 0.4215], ["Er", 0.8499, 0.3431, 0.5316], ["O", 0.002, 0.0966, 0.8748], ["Er", 0.0792, 0.8756, 0.5662], ["O", 0.9455, 0.9192, 0.0358], ["O", 0.2448, 0.9248, 0.4413], ["O", 0.6496, 0.8305, 0.1616], ["O", 0.3697, 0.6207, 0.2498], ["O", 0.5999, 0.0551, 0.9834], ["Er", 0.2206, 0.555, 0.1515], ["Er", 0.5909, 0.9935, 0.7873], ["Er", 0.892, 0.0529, 0.3207], ["Er", 0.8451, 0.5054, 0.7949], ["O", 0.2935, 0.3836, 0.2253], ["Er", 0.3125, 0.0244, 0.2879], ["O", 0.7476, 0.5534, 0.9667], ["Zn", 0.7281, 0.4624, 0.3115], ["O", 0.127, 0.6619, 0.2915], ["O", 0.8769, 0.5612, 0.3029], ["O", 0.739, 0.3318, 0.724], ["Zn", 0.2546, 0.8427, 0.0857], ["Er", 0.8098, 0.7402, 0.6258], ["O", 0.0939, 0.8444, 0.774], ["Er", 0.4634, 0.4389, 0.2938], ["O", 0.8736, 0.8599, 0.2786], ["O", 0.0471, 0.5049, 0.8266]]}, "run_times": ["r²SCAN and HSE06 on the channel's crystal in our DFT code (8 atoms): 26 s on 16 vCPUs (Intel Xeon).", "melt, quench and vibrations of the glass with PET-MAD, 6 runs (108 atoms): 1,760 to 2,204 s each on 4 vCPUs (AMD EPYC).", "r²SCAN relaxation of the glass in our DFT code, 6 runs (108 atoms): 135 to 1,040 s each on 16 vCPUs (AMD EPYC, Intel Xeon).", "levels of the glass in our DFT code, once with HSE06 and twice with dielectric-dependent PBE0, 6 runs (108 atoms): 291 to 541 s each on 16 vCPUs (AMD EPYC, Intel Xeon).", "melt and quench of the insulator on the channel with PET-MAD, 10 runs (224 atoms): 713 to 1,513 s each on 16 vCPUs (AMD EPYC, Intel Xeon).", "r²SCAN relaxation of the stack in our DFT code, 10 runs (224 atoms): 163 to 412 s each on 16 vCPUs (AMD EPYC, Intel Xeon)."]}